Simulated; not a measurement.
{"formula": "CaLa2BiO6", "space_group": "R3", "property": "relaxed structure and formation energy", "method": {"name": "r²SCAN", "program": "dft", "known_error": "On oxides and halides in our tests, it missed measured formation enthalpies by 0.07 eV per atom and volumes by 1% on average. Its competing phases and elements may have used any of our builds. Put on one zero, their energies agreed within 0.13 meV per atom in nine of ten, but about one magnetic run in fifty ended in another state."}, "notes": ["A learned potential took the relaxation's first steps, and DFT finished it. No distortion of lower symmetry was looked for, except any that an order of spins or orbitals brings, so the crystal may be unstable against one.", "The values with spin–orbit coupling rest on a further run, with no atom moved and the spins started along c. All the others leave it out. In our tests on four compounds of Pb, formation energies lay 0.12 eV per atom below measured enthalpies on average without the coupling, and 0.03 below with it.", "The hull is built from a list of measured and predicted phases of these elements, in the same method. Most of those were relaxed by a learned potential and then loosely by DFT, which in a few left the potential's cell as it was.", "Without spin–orbit coupling, which lowers free atoms of Tl, Pb, Bi and Po, the cohesive energy is too high.", "A label such as La1 counts that element's sites, in the structure's order.", "The formation energy is relative to fcc Ca, double hcp La, rhombohedral Bi and O₂ molecules.", "Its gap is called direct or indirect in the zone of the magnetic cell, which is twice as large as the crystal's primitive cell and folds its bands.", "r²SCAN can choose the wrong magnetic order, or give one to a crystal that really has none."], "caution": "Some of these results are doubtful; see the notes after them.", "values": {"formation_energy_eV_per_atom": -2.792, "energy_above_hull_meV_per_atom": 97, "cohesive_energy_eV_per_atom": 5.72, "band_gap_eV": 0.52, "gap_is_direct": false, "least_direct_gap_eV": 0.61, "density_g_per_cm3": 6.46, "volume_Å3_per_atom": 16.02, "magnetic_order": "antiferromagnetic", "kind_of_order_is_decided_in_this_method": false, "net_moment_μB_per_formula_unit": 0.0, "formation_energy_with_spin_orbit_eV_per_atom": -2.745, "band_gap_with_spin_orbit_eV": 0.52, "dimensions_of_bonding": 3, "is_polar": true, "nearest_neighbours_Å": {"Bi–O": 2.25, "Ca–O": 2.32, "La–O": 2.39}, "neighbours": {"Ca": "6 O (3 at 2.32 and 3 at 2.39 Å) [CaO₆ octahedron, angles 80 to 104°]", "La1": "6 O (3 at 2.39 and 3 at 2.54 Å)", "La2": "6 O (3 at 2.39 and 3 at 2.54 Å) [LaO₆ octahedron, angles 71 to 112°]", "Bi": "6 O (3 at 2.25 and 3 at 2.26 Å) [BiO₆ octahedron, angles 81 to 103°]", "O1": "1 Bi at 2.25 Å, 1 Ca at 2.32 Å and 2 La at 2.39 and 2.54 Å", "O2": "1 Bi at 2.26 Å, 1 Ca at 2.39 Å and 2 La at 2.39 and 2.54 Å"}, "shortest_distances_of_other_pairs_Å": {"La–Bi": 3.37, "Ca–La": 3.44}, "lowest_mixture_of_other_formulas": [{"formula": "La3BiO7", "space_group": "Cmcm", "share_of_atoms": 0.55, "formation_energy_eV_per_atom": -2.929, "structure_is_from": "Alexandria"}, {"formula": "CaO", "space_group": "Fm-3m", "share_of_atoms": 0.2, "formation_energy_eV_per_atom": -3.219, "structure_is_from": "the Materials Project"}, {"formula": "La3Bi5O12", "space_group": "I-43m", "share_of_atoms": 0.2, "formation_energy_eV_per_atom": -2.251, "structure_is_by_analogy": true}, {"formula": "La2O3", "space_group": "P-3m1", "share_of_atoms": 0.05, "formation_energy_eV_per_atom": -3.683, "structure_is_from": "the Materials Project"}], "energy_above_that_mixture_meV_per_atom": 97}, "structure": {"cell": {"a": 6.061, "c": 15.104}, "sites": [["Ca", "3a", 0, 0, 0], ["La", "3a", 0, 0, 0.2275], ["La", "3a", 0, 0, 0.7276], ["Bi", "3a", 0, 0, 0.5043], ["O", "9b", 0.0239, 0.7328, 0.6024], ["O", "9b", 0.0293, 0.3048, 0.1062]], "relaxed_in": "r²SCAN", "before_relaxation": {"source": "a calculated one from the Alexandria database", "space_group": "R3", "cell": {"a": 6.087, "c": 15.459}, "sites": [["Ca", "3a", 0, 0, 0], ["La", "3a", 0, 0, 0.2245], ["La", "3a", 0, 0, 0.7244], ["Bi", "3a", 0, 0, 0.5053], ["O", "9b", 0.0176, 0.7272, 0.6042], ["O", "9b", 0.0246, 0.3044, 0.1073]]}}, "notes_on_the_results": {"notes": ["Through its 6 O, Ca shares a face with 1 La, edges with 3 La, and corners with 3 La and 6 Bi. Through its 6 O, La1 shares a face with 1 Ca, edges with 3 Bi, and corners with 3 Ca and 6 La (La–O–La 122°). Through its 6 O, La2 shares a face with 1 Bi, edges with 3 Ca, and corners with 6 La (La–O–La 122°) and 3 Bi. Through its 6 O, Bi shares a face with 1 La, edges with 3 La, and corners with 6 Ca and 3 La.", "Another structure of this formula, one from the Materials Project in space group R-3, lies 33 meV per atom above the crystal.", "The magnetic order is undecided, since the lowest states are too close to rank with confidence.", "The gap depends on the order: in r²SCAN and on the same k-points, another state, with a net moment of 1.0 μB per formula unit, has a gap that is 0.27 eV narrower.", "Spin–orbit coupling changes the gap by at most a third, and on average narrows the direct gaps by under a third of the least one, so the bands are taken not to be inverted by it.", "Where a spin is spread over several atoms, as here, the gap in r²SCAN was typically about half of HSE06's in our tests.", "By the formula's charges, its Bi has a partly filled s shell, so in the real crystal those ions may split into two valences, and have no moments. In our tests the lowest forms of BaBiO₃, SrBiO₃ and BiO₂ had two Bi sites and no moments."]}, "run_times": {"relaxation_and_ground_state": ["The learned potential PET-MAD, first guess at the structure, which DFT may not use (10 atoms): 13 s on 4 vCPUs (AMD EPYC).", "r²SCAN single point, 6 runs: from 10 s (10 atoms, 4×4×4 k-mesh, spin-polarised) to 29 s (10 atoms, 4×4×4 k-mesh, spin-polarised, light settings) on 4 vCPUs (AMD EPYC), summing to 1.8 min.", "r²SCAN single point, 7 runs (20 atoms, spin-polarised): from 6 s (32 k-points, light settings) to 14 s (108 k-points) on 16 vCPUs (AMD EPYC), summing to 62 s.", "r²SCAN relaxation (10 atoms, 5×5×5 k-mesh, spin-polarised, 6 steps): 14 s on 16 vCPUs (AMD EPYC).", "r²SCAN single point with band energies, 3 runs (20 atoms, spin-polarised): from 9 s (32 k-points, bands at 12 k-points) to 35 s (108 k-points, bands at 70 k-points) on 16 vCPUs (AMD EPYC), summing to 63 s.", "r²SCAN+SOC single point with band energies, 2 runs (20 atoms, 32 k-points): 21 s (with a search for the band edges over many further k-points) and 27 s (bands at 12 k-points) on 16 vCPUs (AMD EPYC).", "Together these used 58 vCPU-minutes."]}}